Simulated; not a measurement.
{"formula": "HgAu2Se2", "space_group": "C2/m", "property": "relaxed structure and formation energy", "method": {"name": "r²SCAN+rVV10", "program": "our DFT code", "known_error": "On layered crystals in our tests, it missed measured formation enthalpies by 0.08 eV per atom and volumes by 1.9% on average. Its competing phases and elements may have used any of our builds. Put on one zero, their energies agreed within 0.13 meV per atom in nine of ten, but about one magnetic run in fifty ended in another state."}, "notes": ["The values with spin–orbit coupling rest on a further run, with no atom moved. All the others leave it out. In our tests on six compounds, our DFT code and VASP differed by 0.01 eV per atom on average in the coupling's effect on the formation energy.", "The hull is built from a list of measured and predicted phases of these elements, in the same method. Most of those were relaxed by a learned potential and then loosely by DFT, which in a few left the potential's cell as it was.", "In our tests the cohesive energies of 22 transition metals missed by 0.4 eV per atom on average, and a compound carries its elements' errors in proportion.", "The formation energy is relative to solid Hg, fcc Au and trigonal Se.", "Our list of phases has no other structure of this formula, so none was compared.", "The gap in r²SCAN+rVV10 is typically 20 to 30% too narrow, by our tests."], "values": {"formation_energy_eV_per_atom": -0.1, "energy_above_hull_meV_per_atom": 37, "cohesive_energy_eV_per_atom": 2.85, "band_gap_eV": 1.51, "gap_is_direct": false, "least_direct_gap_eV": 1.55, "density_g_per_cm3": 9.66, "volume_Å3_per_atom": 25.87, "magnetic_order": "none", "formation_energy_with_spin_orbit_eV_per_atom": -0.085, "band_gap_with_spin_orbit_eV": 1.49, "least_direct_gap_with_spin_orbit_eV": 1.51, "dimensions_of_bonding": 2, "is_polar": false, "nearest_neighbours_Å": {"Au–Se": 2.42, "Hg–Se": 2.51}, "neighbours": {"Hg": "2 Se at 2.51 Å (180° apart) and 4 Au at 3.24 Å", "Au": "2 Se at 2.42 Å (180° apart) and 2 Hg at 3.24 Å [2 more Se at 3.61 Å]", "Se": "2 Au at 2.42 Å and 1 Hg at 2.51 Å"}, "shortest_distances_of_other_pairs_Å": {"Au–Au": 3.62}, "lowest_mixture_of_other_formulas": [{"formula": "AuSe", "space_group": "C2/m", "share_of_atoms": 0.4, "formation_energy_eV_per_atom": -0.088, "structure_is_from": "the Materials Project"}, {"formula": "HgSe", "space_group": "P3_221", "share_of_atoms": 0.4, "formation_energy_eV_per_atom": -0.254, "structure_is_from": "the Materials Project"}, {"formula": "Au", "share_of_atoms": 0.2}], "energy_above_that_mixture_meV_per_atom": 37}, "structure": {"cell": {"a": 7.832, "b": 7.236, "c": 4.694, "beta": 103.47}, "sites": [["Hg", "2a", 0, 0, 0], ["Au", "4f", 0.25, 0.25, 0.5], ["Se", "4i", 0.2888, 0, 0.8532]], "relaxed_in": "r²SCAN+rVV10", "before_relaxation": {"source": "a calculated one from the Open Quantum Materials Database", "space_group": "C2/m", "cell": {"a": 7.672, "b": 7.395, "c": 5.029, "beta": 92.95}, "sites": [["Hg", "2a", 0, 0, 0], ["Au", "4f", 0.25, 0.25, 0.5], ["Se", "4i", 0.2999, 0, 0.8135]]}}, "notes_on_the_results": {"notes": ["DFT reaches this structure both by itself and after a learned potential has taken the relaxation's first steps. No distortion of lower symmetry was looked for, except any that an order of spins or orbitals brings, so the crystal may be unstable against one.", "The strongest bonds, judged by their lengths, form layers, and the shortest contact between those is Hg–Au at 3.24 Å.", "The HgSe in the mixture lies 24 meV per atom below its usual form, which is in space group F-43m (COD 9000047).", "No moments survive from a start with parallel spins.", "The band gap is indirect, from the zone-boundary point k = (1, 0, 0) to the zone-boundary point k = (0, 0, 0.5). The least direct gap lies at the zone-boundary point k = (1, 0, 0). Here k is in the reciprocal axes of the conventional cell."]}, "run_times": {"relaxation_and_ground_state": ["The learned potential PET-MAD, first guess at the structure, which DFT may not use (5 atoms): 10 s on 4 vCPUs (AMD EPYC).", "Our DFT code, r²SCAN+rVV10 single point, 3 runs (5 atoms): from 6 s (48 k-points) to 15 s (75 k-points, spin-polarised) on 4 vCPUs (Intel Xeon), summing to 35 s.", "Our DFT code, r²SCAN+rVV10 relaxation, 4 runs (5 atoms): from 11 s (48 k-points, 6 steps) to 25 s (60 k-points, 9 steps) on 4 vCPUs (Intel Xeon), summing to 67 s.", "Our DFT code, r²SCAN+rVV10 relaxation (5 atoms, 320 k-points, 6 steps): 17 s on 16 vCPUs (Intel Xeon).", "Our DFT code, r²SCAN+rVV10 single point with band energies, 2 runs (5 atoms, 75 k-points): 8 s (bands at 20 k-points) and 15 s (bands at 114 k-points) on 4 vCPUs (Intel Xeon).", "Our DFT code, r²SCAN+rVV10+SOC single point with band energies (5 atoms, 48 k-points, bands at 10 k-points): 13 s on 4 vCPUs (Intel Xeon).", "Together these used 14 vCPU-minutes."]}}